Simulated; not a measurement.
{"formula": "K2Cu(CO3)2", "space_group": "Fdd2", "property": "effective masses", "method": {"name": "r²SCAN without spin–orbit coupling or phonons, as the bare bands' conductivity masses, averaged over each edge's carriers at 300 K", "program": "The DFT code and BoltzTraP2 26.3.1", "known_error": "We have no test on magnets or on bands as narrow as its electrons' and holes', whose masses depend strongly on the functional, and whose real carriers often hop as small polarons."}, "notes": ["A carrier's mass is the harmonic mean over directions.", "The distance to the next band is the least at one k-point, among the states within 0.1 eV of the edge.", "A density-of-states mass is that of one band with both spins which would hold as many carriers.", "The moments are held in their order, which a real crystal may have lost at 300 K. Another order, even of nearly the same energy, can halve or double a heavy mass.", "Coordinates of k are in the reciprocal axes of the conventional cell.", "The remaining notes are on the crystal's structure and ground state.", "r²SCAN can choose the wrong magnetic order, or give one to a crystal that really has none."], "caution": "Some of these results are doubtful; see the notes after them.", "structure": {"cell": {"a": 11.368, "b": 17.724, "c": 6.112}, "sites": [["K", "16b", 0.0801, 0.2003, 0], ["Cu", "8a", 0, 0, 0.3068], ["C", "16b", 0.0816, 0.1268, 0.5096], ["O", "16b", 0.0617, 0.0892, 0.6798], ["O", "16b", 0.0815, 0.0957, 0.3165], ["O", "16b", 0.1, 0.1997, 0.5151]], "relaxed_in": "r²SCAN", "starting_structure": "a measured one from the Crystallography Open Database"}, "values": {"electron_mass_mₑ": 15, "electron_masses_by_direction_mₑ": {"along a": 11, "along b": 13, "along c": 33}, "electron_density_of_states_mass_mₑ": 7.3, "effective_density_of_conduction_states_at_300_K_per_cm3": 4.9e+20, "conduction_bottom_at": "Γ", "distance_to_the_next_conduction_band_of_its_spin_eV": 0.0, "distance_to_the_conduction_bottom_of_the_other_spin_eV": 3.06, "hole_mass_mₑ": 12, "hole_masses_by_direction_mₑ": {"along b": 5.2, "along a": 29, "along c": 41}, "hole_density_of_states_mass_mₑ": 12, "effective_density_of_valence_states_at_300_K_per_cm3": 1.1e+21, "valence_top_at": "near k = (0.58, 0.08, 0.03)", "distance_to_the_next_valence_band_of_its_spin_eV": 0.0, "distance_to_the_valence_top_of_the_other_spin_eV": 0.26}, "ground_state": {"method": "r²SCAN", "program": "dft", "energy_above_hull_meV_per_atom": 0, "magnetic_order": "ferromagnetic"}, "notes_on_the_results": {"notes": ["The gap of these bands, 1.61 eV, is well under HSE06's, 3.89, but HSE06 can overstate the gaps of such compounds, so either may be the nearer.", "The remaining notes are on the crystal's structure and ground state.", "Without a U, the gap in r²SCAN of a compound with moments on an open d shell can be several times too narrow."]}, "run_times": {"this_property": ["r²SCAN single point with band energies, 6 runs (22 atoms, 192 k-points, spin-polarised): from 32 s (bands at 1 k-point) to 1.8 min (bands at 320 k-points) on 16 vCPUs (AMD EPYC), summing to 7.1 min.", "BoltzTraP2, band interpolation and Boltzmann transport (22 atoms, 9 bands, 416 irreducible k-points): 5 s on 4 vCPUs (Intel Xeon).", "Together these used 1.9 vCPU-hours."]}}